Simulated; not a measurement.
{"formula": "CsYPuI6", "space_group": "P312", "property": "band gap", "method": {"name": "HSE06, without phonons or spin–orbit coupling", "program": "dft", "known_error": "We have no test on such magnets, and in our tests on four magnetic dioxides of actinides HSE06 missed the measured gap by 0.3 eV on average."}, "notes": ["The least direct gap is taken within one spin.", "Spin–orbit coupling, which is left out, splits the 5f bands of plutonium, and may change this gap markedly.", "HSE06's band edges were sought on its k-mesh, at points where the ground state's bands lie at or near their edges, and where its own levels pointed to a narrower gap. So a place that symmetry doesn't fix is usually taken from those bands, and is only rough.", "HSE06 with spin–orbit coupling isn't set up here for magnets.", "Coordinates of k are in the reciprocal axes of the conventional cell.", "The remaining notes are on the crystal's structure and ground state.", "A partly filled 5f shell has several states in r²SCAN, and a calculation can end in one that is up to 0.1 eV per atom above the lowest, with another gap and another ranking of the magnetic orders.", "r²SCAN puts the filled 5f levels of plutonium too high and the empty ones too low, so the real gap may be much wider than r²SCAN's, as it was by 1.5 to 2 eV in our tests of three dioxides.", "The ground state's two gaps alone don't show whether spin–orbit coupling has inverted the bands.", "r²SCAN+rVV10 can choose the wrong magnetic order, or give one to a crystal that really has none."], "caution": "The crystal's structure or ground state is in some doubt; see the notes after the results.", "structure": {"cell": {"a": 8.103, "c": 7.895}, "sites": [["Cs", "1a", 0, 0, 0], ["Y", "1d", "1/3", "2/3", 0.5], ["Pu", "1f", "2/3", "1/3", 0.5], ["I", "6l", 0.0151, 0.3881, 0.2691]], "relaxed_in": "r²SCAN+rVV10", "starting_structure": "a calculated one from the Alexandria database"}, "values": {"band_gap_eV": 1.47, "gap_type": "indirect", "valence_top_at": "Γ", "conduction_bottom_at": "near k = (0.33, 0.33, 0.42)", "least_direct_gap_eV": 1.5, "least_direct_gap_at": "near k = (0.24, 0.19, 0)", "band_gap_with_spin_orbit_eV": null}, "ground_state": {"method": "r²SCAN+rVV10", "program": "dft", "energy_above_hull_meV_per_atom": 59, "band_gap_eV": 0.47, "band_gap_with_spin_orbit_eV": 0.26, "magnetic_order": "ferromagnetic", "kind_of_order_is_decided_in_this_method": false}, "notes_on_the_results": {"notes": ["Both edges belong to the majority spin.", "The remaining notes are on the crystal's structure and ground state.", "The ground state's moments on plutonium are the spins alone, without the orbital moments that spin–orbit coupling brings. The real moments on plutonium, and their order, may be quite different, or they may vanish.", "The magnetic order is undecided, since the lowest states are too close to rank with confidence. The spins lie 7.9 Å or more apart and hardly couple, so they would be paramagnetic at all but the lowest temperatures."]}, "run_times": {"this_property": ["HSE06 single point with band energies (9 atoms, 3×3×3 k-mesh, bands at 6 k-points, spin-polarised): 5.2 min on 16 vCPUs (Intel Xeon).", "HSE06 single point with band energies (9 atoms, 3×3×3 k-mesh, bands at 6 k-points, spin-polarised): 4.2 min on 32 vCPUs (Intel Xeon).", "PBEsol+U single point, 2 runs (9 atoms, 2×2×2 k-mesh, spin-polarised): 21 to 22 s each on 4 vCPUs (Intel Xeon).", "PBEsol+U search for the lowest filling of the orbitals (9 atoms, 2×2×2 k-mesh, spin-polarised, light settings): 21 s on 4 vCPUs (Intel Xeon).", "Together these used 3.7 vCPU-hours."]}}